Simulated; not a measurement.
{"formula": "Ca7CuPt2O12", "space_group": "C2", "property": "pair of antisites", "of": {"defect": "Ca and Cu on each other's sites", "charge": 0}, "method": {"name": "r²SCAN supercell, relaxed in a fixed cell", "program": "dft", "known_error": "It wasn't checked against measurement; in our tests larger cells changed it by up to 0.52 eV, and may change it by more where the two atoms aren't neighbours or leave their sites."}, "notes": ["Two nearby atoms of unlike elements, from among Ca, Cu and Pt, were exchanged in a ferromagnetic supercell of 88 atoms that repeats every 11.1 Å, and all atoms were relaxed in the fixed cell.", "Only the neutral defect was calculated, though in a crystal with a gap a charged one may cost less.", "An element's sites are numbered in the order in which the structure lists them.", "The values leave out spin–orbit coupling.", "The remaining notes are on the crystal's structure and ground state.", "r²SCAN binds monovalent Cu in oxides too weakly against divalent Cu and the metal, by about 0.1 eV for each Cu atom in our test against measurement. So it makes Cu₂O unstable against CuO and Cu, though the real one is stable.", "r²SCAN can choose the wrong magnetic order, or give one to a crystal that really has none."], "caution": "The crystal's structure or ground state is in some doubt; see the notes after the results.", "structure": {"cell": {"a": 9.145, "b": 9.311, "c": 6.487, "beta": 91.1}, "sites": [["Ca", "2a", 0, 0, 0], ["Ca", "2a", 0, 0.3582, 0], ["Ca", "2b", 0, 0.2104, 0.5], ["Ca", "4c", 0.1808, 0.6836, 0.1341], ["Ca", "4c", 0.1867, 0.5415, 0.6322], ["Cu", "2b", 0, 0.8036, 0.5], ["Pt", "4c", 0.246, 0.8693, 0.75], ["O", "4c", 0.0641, 0.4741, 0.3034], ["O", "4c", 0.0557, 0.7645, 0.793], ["O", "4c", 0.1359, 0.0518, 0.6868], ["O", "4c", 0.1372, 0.1878, 0.1822], ["O", "4c", 0.2131, 0.8038, 0.456], ["O", "4c", 0.2375, 0.4274, 0.9505]], "relaxed_in": "r²SCAN", "starting_structure": "a measured one from the Crystallography Open Database"}, "values": {"energy_to_exchange_two_nearby_atoms_eV": -0.09}, "ground_state": {"method": "r²SCAN", "program": "dft", "energy_above_hull_meV_per_atom": 15, "magnetic_order": "ferromagnetic", "kind_of_order_is_decided_in_this_method": false}, "notes_on_the_results": {"notes": ["The cheapest pair is Ca2–Cu (5.27 Å), whose exchange takes −0.09 eV. Since that is below zero, the crystal is lower with some atoms exchanged than in this order.", "The mean distance to the atoms that were nearest to each site goes from 2.31 to 2.26 Å with Cu on Ca2's site (6 O, which end at 1.96 to 2.85 Å) and from 1.98 to 2.31 Å with Ca on Cu's site (4 O). Those atoms are each site's nearest before the swap, and needn't be so afterwards. The distances that shorten by 0.4 Å or more, to under 3.6 Å, are 1 Ca–Ca from 3.79 to 3.34 Å, 2 Ca–O from 2.88 to 2.33 Å, 2 Ca–Cu from 3.55 to 3.08 Å, 1 Cu–O from 4.05 to 3.40 Å and 1 Cu–O from 4.05 to 3.52 Å. One Ca atom moves by 0.6 Å.", "The exchanged atoms' moments: Cu −0.6 μB, against +0.6 on its own site. Each is counted in a sphere whose size follows the atom's shortest bond, so part of a change can come from that. It changes the crystal's net moment by −2.00 μB. The crystal's gap in r²SCAN is 1.29 eV, and the swap leaves no level deep in it, and no free electrons or holes.", "A learned potential (PET-OMat) gave DFT its first guesses, and found no other low minimum by pushing the atoms around this pair, leaving aside any in which it goes back. Also relaxed: Ca2–Cu (5.58 Å) from its first guess, 0.08 eV higher; Ca2–Cu (5.68 Å) from its first guess, 0.10 eV higher; Ca2–Cu (5.58 Å) from a pushed guess, 0.16 eV higher; Ca2–Cu (5.68 Å) from a pushed guess, 0.23 eV higher; Ca3–Cu (3.79 Å), 1.24 eV higher. Further pairs were relaxed only with that potential, which puts Ca4–Cu (3.12 Å), Ca1–Cu (3.72 Å), Cu–Pt (2.81 Å) and 7 more higher, though it can misrank them.", "The remaining notes are on the crystal's structure and ground state.", "The magnetic order is undecided, since the lowest states are too close to rank with confidence.", "The gap depends on the order: in r²SCAN and on the same k-points, another state, with opposed spins and no net moment, has a gap that is 0.10 eV wider.", "Without a U, the gap in r²SCAN of a compound with moments on an open d shell can be several times too narrow."]}, "run_times": {"this_property": ["The learned potential PET-OMat, relaxations of a supercell with an antisite pair (88 atoms, 14 defect positions): 1.7 min on 16 vCPUs (AMD EPYC).", "r²SCAN relaxation in a fixed cell, 10 runs (88 atoms, 4 k-points, spin-polarised): from 32 s to 2.1 min (both of those: 4 steps) on 16 vCPUs (Intel Xeon), summing to 10 min.", "r²SCAN single point, 10 runs (spin-polarised): from 17 s (22 atoms, 64 k-points) to 2.3 min (88 atoms, 16 k-points) on 16 vCPUs (Intel Xeon), summing to 12 min.", "r²SCAN single point (22 atoms, 16 k-points, spin-polarised): 25 s on 4 vCPUs (Intel Xeon).", "Together these used 6.4 vCPU-hours.", "Its runs, timed or not, include those on the perfect crystal."]}}